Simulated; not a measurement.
{"formula": "UCr2Al20", "space_group": "Fd-3m", "property": "relaxed structure and formation energy", "method": {"name": "r²SCAN", "program": "dft", "known_error": "On compounds of Pa to Cm in our tests, with or without rVV10, it missed over 50 measured formation enthalpies by 0.07 to 0.08 eV per atom and 147 volumes by 2.2% on average."}, "notes": ["A learned potential took the relaxation's first steps, and DFT finished it. No distortion of lower symmetry was looked for, except any that an order of spins or orbitals brings, so the crystal may be unstable against one.", "The values with spin–orbit coupling rest on a further run, with no atom moved and the spins started along c. All the others leave it out. With Pa to Cm we haven't tested the coupling's effect on the formation energy, which can differ much between functionals.", "The hull is built from a list of measured and predicted phases of these elements, in the same method. Most of those were relaxed by a learned potential and then loosely by DFT, which in a few left the potential's cell as it was.", "In our tests the cohesive energies of 22 transition metals missed by 0.4 eV per atom on average, and a compound carries its elements' errors in proportion.", "In our tests the cohesive energies of Th to Cm missed by up to 1 eV per atom.", "The states at the Fermi level are averaged over about 0.1 eV.", "A label such as Al1 counts that element's sites, in the structure's order.", "The relaxed crystal is itself among the listed phases, one from the Materials Project.", "r²SCAN puts the magnetic metals Cr, Fe and Co too low in energy beside many of their compounds, so one that has been made can seem unstable, most of all where that element is among its competing phases. In our tests, the formation energies of CoSb, Co₂P, Zr₂Co, HfCo₂, FeGe, FeSi and Cr₃Si lay about 0.1 to 0.2 eV per atom above measured ones, but those of Pt's alloys with Cr or Fe (CrPt₃, FePt, FePt₃ and Fe₃Pt) lay about as far below.", "A partly filled 5f shell has several states in r²SCAN, and a calculation can end in one that is up to 0.1 eV per atom above the lowest, with another gap and another ranking of the magnetic orders. In our tests, r²SCAN's volumes for metals with moments on uranium ran from 4% too small to 7% too large.", "The moments on uranium are the spins alone, without the orbital moment, which opposes the spin and is usually as large or larger. The real moments on uranium, and their order, may be quite different, and in many such metals they vanish.", "Uranium has no stable isotope, so this crystal is radioactive.", "DFT can miss strong correlation in the 5f bands of uranium, so the real states at the Fermi level may be quite different.", "r²SCAN can give a metal moments that are too large, or that the real one lacks, and can choose the wrong order."], "caution": "Some of these results are doubtful; see the notes after them.", "structure": {"origin_choice": 2, "cell": {"a": 14.32}, "sites": [["U", "8a", 0.125, 0.125, 0.125], ["Cr", "16d", 0.5, 0.5, 0.5], ["Al", "16c", 0, 0, 0], ["Al", "48f", 0.4889, 0.125, 0.125], ["Al", "96g", 0.0589, 0.0589, 0.3254]], "relaxed_in": "r²SCAN", "before_relaxation": {"source": "a calculated one from the Materials Project", "space_group": "Fd-3m", "origin_choice": 2, "cell": {"a": 14.359}, "sites": [["U", "8a", 0.125, 0.125, 0.125], ["Cr", "16d", 0.5, 0.5, 0.5], ["Al", "16c", 0, 0, 0], ["Al", "48f", 0.4886, 0.125, 0.125], ["Al", "96g", 0.059, 0.059, 0.3252]]}}, "values": {"formation_energy_eV_per_atom": -0.144, "energy_above_hull_meV_per_atom": 0, "cohesive_energy_eV_per_atom": 3.81, "band_gap_eV": 0.0, "states_at_fermi_level_per_eV_per_atom": 0.47, "unenhanced_sommerfeld_coefficient_mJ_per_K2_per_mol_of_atoms": 1.1, "density_g_per_cm3": 3.99, "volume_Å3_per_atom": 15.96, "magnetic_order": "ferromagnetic", "kind_of_order_is_decided_in_this_method": true, "net_moment_μB_per_formula_unit": 5.65, "formation_energy_with_spin_orbit_eV_per_atom": -0.145, "band_gap_with_spin_orbit_eV": 0.0, "states_at_fermi_level_with_spin_orbit_per_eV_per_atom": 0.45, "dimensions_of_bonding": 3, "is_polar": false, "nearest_neighbours_Å": {"Cr–Al": 2.54, "Al–Al": 2.68, "U–Al": 3.1}, "neighbours": {"U": "16 Al (4 at 3.10 and 12 at 3.17 Å)", "Cr": "12 Al (6 at 2.54 and 6 at 2.77 Å) [icosahedron]", "Al1": "12 Al at 3.06 Å and 2 U at 3.10 Å", "Al2": "2 Cr at 2.54 Å and 10 Al (2 at 2.70, 4 at 2.76 and 4 at 2.81 Å)", "Al3": "10 Al at 2.68 to 3.06 Å, 1 Cr at 2.77 Å and 1 U at 3.17 Å"}, "lowest_mixture_of_other_formulas": [{"formula": "Al", "share_of_atoms": 0.478}, {"formula": "CrAl3", "space_group": "I4/mmm", "share_of_atoms": 0.348, "formation_energy_eV_per_atom": -0.201, "structure_is_from": "the Materials Project"}, {"formula": "UAl3", "space_group": "Pm-3m", "share_of_atoms": 0.174, "formation_energy_eV_per_atom": -0.284, "structure_is_from": "the Materials Project"}], "energy_above_that_mixture_meV_per_atom": -25}, "notes_on_the_results": {"notes": ["The formation energy is relative to α-U, antiferromagnetic bcc Cr and fcc Al.", "Learned potentials relaxed some other structures of this formula and put them higher, and DFT didn't calculate them, so one may still be lower."]}, "run_times": {"relaxation_and_ground_state": ["The learned potential PET-OMat, first guess at the structure, which DFT may not use (46 atoms): 10 s on 4 vCPUs (AMD EPYC).", "r²SCAN single point (46 atoms, 16 k-points, spin-polarised): 54 s on 4 vCPUs (AMD EPYC).", "r²SCAN single point, 16 runs: from 18 s (46 atoms, 4×4×4 k-mesh, light settings) to 5.5 min (92 atoms, 32 k-points, spin-polarised, light settings) on 16 vCPUs (AMD EPYC), summing to 23 min.", "r²SCAN relaxation (46 atoms, 4×4×4 k-mesh, spin-polarised, 4 steps): 1.7 min on 16 vCPUs (AMD EPYC).", "r²SCAN single point with band energies (46 atoms, 5×5×5 k-mesh, bands at 32 k-points, spin-polarised): 59 s on 16 vCPUs (AMD EPYC).", "r²SCAN single point with density of states (46 atoms, 3×3×3 k-mesh, 6×6×6 k-mesh for the density of states, spin-polarised): 34 s on 16 vCPUs (AMD EPYC).", "r²SCAN+SOC single point with density of states (46 atoms, 3×3×3 k-mesh, 6×6×6 k-mesh for the density of states): 8.1 min on 16 vCPUs (AMD EPYC).", "Together these used 9.3 vCPU-hours."]}}